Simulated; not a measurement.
{"material": "amorphous Si₈₈H₁₂ at 2.144 g/cm³", "nominal_atomic_percent": {"H": 12.0, "Si": 88.0}, "how_its_cells_were_made": "Learned potentials (NEPs) cooled 6 melts of about 109 atoms (starting temperature 2100 to 2400 K) at 4.5 to 21 K/ps, at the stated density. Of several coolings of each, the amorphous one of lowest energy was annealed by the learned potential PET-MAD. The amorphous ones were 6 from NEP89. VASP, in r²SCAN+rVV10 without spin, then relaxed each glass's atoms at 0 K. Springs hindered gas molecules from forming while it was hot. The density is an input. So fast a quench leaves far more dangling bonds than a real film has, and the composition may really crystallise or unmix.", "cell": "Number 5 of 6. One cell's values scatter about the glass's.", "atoms_in_the_cell": {"H": 14, "Si": 98}, "structure": {"method": "A learned potential's quench, last relaxed in r²SCAN+rVV10 by our DFT code.", "cubic_cell_side_angstrom": 12.892, "positions_angstrom": {"H": [[6.61, 1.76, 4.43], [11.05, 12.26, 3.63], [0.38, 1.07, 3.0], [0.26, 3.45, 2.98], [1.91, 3.9, 5.33], [5.84, 11.74, 8.82], [2.82, 1.63, 4.86], [1.56, 12.8, 4.21], [11.02, 12.12, 1.0], [0.98, 5.58, 4.08], [8.89, 11.35, 1.15], [3.46, 11.02, 3.59], [3.5, 11.82, 1.11], [0.92, 1.54, 0.82]], "Si": [[10.48, 2.2, 1.88], [1.4, 10.02, 2.55], [6.09, 9.84, 1.85], [10.7, 5.99, 0.87], [8.23, 0.01, 12.32], [11.33, 7.61, 5.76], [12.33, 8.92, 1.87], [9.82, 3.5, 5.59], [2.62, 8.22, 3.43], [4.53, 12.29, 9.29], [12.3, 7.06, 10.36], [8.52, 3.44, 7.56], [4.68, 3.75, 3.91], [4.56, 7.16, 12.01], [8.76, 2.26, 3.58], [1.37, 2.35, 12.53], [3.85, 9.41, 12.03], [6.3, 12.05, 2.71], [1.03, 11.44, 4.47], [11.16, 9.23, 7.56], [11.51, 5.64, 8.67], [11.64, 11.31, 4.62], [5.78, 10.66, 5.86], [6.83, 3.8, 12.4], [11.0, 11.55, 6.86], [4.87, 8.1, 2.81], [5.18, 2.13, 12.59], [9.08, 10.11, 0.31], [3.31, 3.55, 0.11], [8.89, 3.45, 11.38], [8.17, 8.85, 1.95], [6.63, 4.71, 10.29], [3.02, 8.79, 5.65], [2.55, 10.76, 0.63], [6.96, 5.22, 1.29], [6.26, 3.59, 6.96], [6.97, 3.89, 3.22], [4.98, 6.39, 1.27], [3.15, 12.69, 7.43], [8.98, 4.88, 9.48], [8.25, 12.44, 3.96], [4.54, 11.82, 4.22], [0.75, 4.01, 6.28], [1.43, 0.98, 8.49], [11.96, 2.44, 5.69], [1.77, 9.46, 8.44], [1.13, 0.73, 10.87], [6.04, 1.58, 5.8], [7.92, 7.35, 7.14], [6.41, 7.0, 10.56], [10.58, 7.41, 11.91], [9.22, 8.53, 8.64], [6.11, 7.12, 4.57], [6.08, 0.07, 0.55], [11.14, 9.13, 3.93], [3.89, 0.81, 5.48], [8.92, 1.39, 8.62], [5.05, 5.26, 5.7], [8.73, 6.61, 1.92], [5.42, 1.42, 10.35], [1.42, 3.32, 8.41], [11.11, 1.6, 9.25], [2.1, 10.78, 6.5], [5.7, 10.72, 12.56], [11.7, 0.29, 11.1], [7.81, 1.46, 10.6], [3.91, 6.11, 7.62], [8.81, 7.1, 10.43], [8.03, 5.87, 3.98], [5.82, 7.34, 8.33], [12.65, 3.91, 11.89], [3.25, 4.54, 9.23], [12.24, 10.81, 11.07], [12.38, 2.21, 3.32], [10.45, 0.41, 0.28], [1.58, 11.46, 11.51], [3.17, 10.48, 10.08], [12.29, 3.63, 9.59], [10.6, 3.78, 0.14], [3.05, 5.39, 11.44], [6.15, 9.61, 7.87], [8.9, 9.93, 3.9], [12.58, 9.19, 9.4], [0.8, 6.05, 11.97], [9.51, 6.0, 5.77], [7.25, 12.46, 6.07], [7.74, 10.77, 11.41], [8.86, 12.16, 7.68], [3.49, 4.79, 2.13], [12.22, 0.67, 7.41], [7.37, 8.94, 5.44], [1.67, 6.11, 2.87], [0.04, 6.69, 1.28], [11.23, 9.54, 12.77], [8.0, 10.45, 9.08], [2.07, 7.44, 7.27], [5.21, 3.34, 9.04], [0.06, 6.21, 6.81]]}}, "density": {"method": "It's an input.", "g_per_cm3": 2.14}, "pressure": {"method": "The static pressure at that density, in r²SCAN+rVV10 by our DFT code.", "known_error": "It was within 1.5 GPa of VASP's in 19 films. It depends on the quench, and isn't a prediction of a deposited film's stress.", "gpa": 0.1}, "thermal_conductivity": {"method": "Calculated by the harmonic theory of Allen and Feldman, in r²SCAN+rVV10 without spin, by our plane-wave PAW DFT code. That relaxed the cell's atoms again at its volume, to 0.003 eV/Å, and found its force constants by perturbation theory, at 500 eV and the k-point (¼, ¼, ¼). They were interpolated to 4×4×4 wavevectors. The long-ranged forces of the Born charges are left out in this cell, where the filled and empty levels at that k-point, which may be a defect's, lie within 0.5 eV, and the levels there are smeared by 0.05 eV. A mode's diffusivity sums its couplings to the others by the heat flux, and we gave that sum's delta function a Gaussian's standard deviation of 1.1 meV, which is four spacings of the lower half of the modes. The modes have Bose–Einstein statistics, and the structure is frozen at every temperature. Anharmonicity, the long free paths of sound waves, any electrons' heat and a film's interfaces are left out.", "known_error": "It failed its check, and can read far too low. For 17 films of silicon nitride, silicon and carbon at room temperature, it gave a median 0.7 of the measured value, and 0.4 to 1.0 for eight in ten. It told them apart no better than one constant does. Hydrogenated silicon came out at a third of the measured value, and a bulk diamond-like carbon at under a tenth. Three carbon films read 0.8 to 1.5 at room temperature, and 0.4 to 0.9 at 100 K.", "cautions": ["Some of these results are doubtful; see the notes after them."], "at_300_k_w_per_m_k": 0.617, "along_x_y_and_z_at_300_k_w_per_m_k": [0.57, 0.625, 0.656], "by_temperature_w_per_m_k": {"100 K": 0.381, "150 K": 0.492, "200 K": 0.555, "250 K": 0.593, "300 K": 0.617, "400 K": 0.644, "500 K": 0.657, "600 K": 0.664}, "notes_on_the_results": {"cautions": ["In this cell, halving or doubling the Gaussian changes the value at 100 K by 10%."]}}, "run_times": ["r²SCAN+rVV10 relaxation, perturbation theory and Allen–Feldman sums in our DFT code (112 atoms): 1,772 s on 16 vCPUs (AMD EPYC)."]}